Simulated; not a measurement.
{"formula": "Na2NiVS4", "space_group": "P-1", "property": "orbital make-up of the electronic states", "method": {"name": "r²SCAN, with Löwdin's projections of the states", "program": "our DFT code", "known_error": "In our tests on 61 crystals, our DFT code and VASP agreed within 0.05 eV on a centre and 1 point on a share nine times in ten, but another choice of orbitals often changes a share by 10 to 60% of itself, and typically moves a centre by 0.1 eV, or by 0.3 for an early metal's d and 0.7 for a metal's p."}, "notes": ["Our DFT code projects the states on free atoms' orbitals, made orthogonal by Löwdin's method, and our own script averages over energy, so counts and shares are approximate.", "A shell's centre is the mean energy of the middle 80% of its filled states, over all its element's atoms, and its marks are the means around their 10% and 90% points. Its count includes its share of the bonds, so a formally empty shell has one too.", "Energies are from the valence-band top, and states are counted down to −12 eV, or −17 for V 3d and S 3p. A shell may have gaps between its marks, so its centre is a mean and needn't be a level. Weight in a distant band can pull a mark far out, and the centre too.", "The shares of the highest filled and the lowest empty state are means over any states that are degenerate with them. Those within 0.3 eV can differ, since a flatter band nearby can outweigh that state.", "The rest of the states lies in shells that aren't named, such as most elements' outer s, or in no orbital, as between the atoms. Most metals' empty p shells aren't projected on, so their neighbours' counts and shares take in part of that weight.", "The remaining notes are on the crystal's structure and ground state.", "r²SCAN's large moments can open a gap in a chalcogenide or pnictide of Fe, Co or Ni that is really a metal, as FeSe is, though a real gap may also be over twice as wide.", "r²SCAN can choose the wrong magnetic order, or give one to a crystal that really has none."], "structure": {"cell": {"a": 5.368, "b": 6.265, "c": 10.799, "alpha": 89.83, "beta": 82.6, "gamma": 72.83}, "sites": [["Na", "2i", 0.0231, 0.2544, 0.1321], ["Na", "2i", 0.3912, 0.8062, 0.5988], ["Ni", "2i", 0.0507, 0.7233, 0.26], ["V", "2i", 0.4592, 0.27, 0.745], ["S", "2i", 0.1946, 0.9852, 0.345], ["S", "2i", 0.2099, 0.4137, 0.6051], ["S", "2i", 0.2207, 0.1282, 0.8802], ["S", "2i", 0.4174, 0.4717, 0.1726]], "relaxed_in": "r²SCAN", "starting_structure": "a calculated one, made by putting other elements into a structure from the Materials Project or the Crystallography Open Database and relaxing it with the learned potential PET-OMat"}, "values": {"filled_shells": {"Ni 3d": {"electrons_per_atom": 8.6, "centre_eV": -2.27, "lower_mark_eV": -4.4, "upper_mark_eV": -0.6}, "V 3d": {"electrons_per_atom": 3.8, "centre_eV": -3.15, "lower_mark_eV": null, "upper_mark_eV": -1.1}, "S 3p": {"electrons_per_atom": 4.7, "centre_eV": -3.33, "lower_mark_eV": -4.8, "upper_mark_eV": -1.2}}, "shares_within_0.3_eV_of_the_valence_band_top_percent": {"S 3p": 47, "Ni 3d": 44, "V 3d": 5, "the rest": 3}, "shares_within_0.3_eV_of_the_conduction_band_bottom_percent": {"Ni 3d": 56, "S 3p": 29, "V 3d": 11, "the rest": 4}, "shares_of_the_highest_filled_state_percent": {"S 3p": 54, "Ni 3d": 41, "V 3d": 2, "the rest": 3}, "shares_of_the_lowest_empty_state_percent": {"Ni 3d": 59, "S 3p": 25, "V 3d": 11, "the rest": 4}}, "ground_state": {"method": "r²SCAN", "program": "our DFT code", "energy_above_hull_meV_per_atom": 27, "magnetic_order": "antiferromagnetic"}, "notes_on_the_results": {"notes": ["Part of V 3d lies far down, among the s bands, which pull its lower mark down to −6.6 eV, so that isn't given as a value.", "The remaining notes are on the crystal's structure and ground state.", "The crystal's relaxation began in space group Fddd with 16 atoms in the primitive cell, and didn't keep that symmetry."]}, "run_times": {"this_property": ["Our DFT code, r²SCAN single point with density of states (32 atoms, 60 k-points, 378-point k-mesh for the density of states, spin-polarised): 23 min on 16 vCPUs (Intel Xeon)."]}}